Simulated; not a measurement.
{"step": "Si2H6* → 2 SiH3*", "covered_by": "I*, 10 in the cell, or 6.5 a nm²", "face": "TaSi₂(10-12)", "about": "Part of a network of reactions for the thermal atomic layer deposition of TaSi2 on itself. The slab was cut from the crystal at rev-vdW-DF2's lattice (a = 4.800, c = 6.586 Å), and is 7.6 Å thick, with its lowest 52% of atoms held and Si outermost. In rev-vdW-DF2 it had the lowest surface energy of 24 endings of 6 low-index faces that aren't polar, each in its smallest cell, at chemical potentials midway between those of the film's equilibria with its two neighbouring solids. In rev-vdW-DF2's tests of this slab with Cl, CO and an adatom, a finer k-mesh than the energies' moved an energy of adsorption by up to 0.009 eV (0.6%), a wider cell (where the site was the same) by 0.01 eV (0.7%), and more held layers by 0.06 eV (3.8%), where the percentages are of those energies' mean size.", "method": "Plane-wave PAW DFT in our DFT code. rev-vdW-DF2 made the structures and vibrations, from starts that learned potentials proposed, and r²SCAN+rVV10, optB88-vdW and RPBE are single points on those structures. optB88-vdW is close kin to rev-vdW-DF2, so their agreement shows little. RPBE has no dispersion, so it binds large fragments too weakly, to the slab and to each other. A star marks what is adsorbed. Energies are electronic, with no zero-point energy unless they say so. PET-MAD ran with D3 dispersion. The slab is Ta27Si60, with its lowest 45 atoms held, in a cell of 1.53 nm² by 25 Å, with a dipole correction. Its k-mesh is 2×2 shifted for structures and 3×3 shifted for energies, which are extrapolated from a Gaussian smearing of 0.2 eV. Each energy had a search for lower electronic states. rev-vdW-DF2's also tested for a magnet, and the other methods have spin only where it found one. In a bond or a structure the slab's atoms are marked (s) and the layer's (l), and z is from the slab's highest atom under the layer alone. Atoms count as bonded within 1.22 times the sum of their covalent radii plus 0.1 Å, and hollows of different stacking aren't told apart. Wavenumbers are with the slab held still, so by the reduced mass the stretch of a bond to one of its atoms is too low, by up to about half where that atom is much the lighter. The layer is held still too, so the stretch of a heavy atom's bond to one of its light atoms can be several times too low. The layer's copies are spectators, and whatever the equation names is added to them. Every structure has that same count, which stay whole on the slab but are arranged anew, and its energy is taken against the layer alone, as its own search arranged it, which needn't be the lowest way. What is added can squeeze the spectators into the rest of a small cell, which can cost more than on a wide face at this coverage. Only a metal atom that is added, bare or in a complex, may bond to spectators, and not if one of its ligands is their like. Any other bond to one counts as another species, and so as another step. Whether such a layer would form, or last at a process's temperature, isn't tested here. Each reactant and product is at its lowest found, in a cell of its own with the whole layer. But Si2H6* was sought by landing the free molecule, so a lower form may lie behind a barrier. A path may pass through such a form, and the values still count from the given one.", "the_layer_alone_in_rev-vdW-DF2": {"copies_by_their_bonds": {"I to 1 Si and 1 Ta": 5, "I to 1 Si": 4, "I to 1 Ta": 1}, "it_rebuilds_the_face": "It moves atoms of the slab by up to about 0.8 Å."}, "search": "The learned potential PET-MAD began 18 scans and 40 guesses with the bonds half made, tried tops in 80 further arrangements of the spectators, and refined the lowest. DFT tried 2 of its lowest paths, and a lower one may exist. Moves between sites, of the spectators too, are taken to be faster than the step.", "known_errors": ["Against 15 barriers of small molecules on Ru, Rh, Ir and NiAl, derived from measurements (three are those of functionals that match molecular beams, one of them RPBE), the mean absolute error was 0.41 eV (46% of the mean size) in rev-vdW-DF2, 0.50 (55%) in r²SCAN+rVV10, 0.35 (39%) in optB88-vdW and 0.16 (18%) in RPBE. On average rev-vdW-DF2 put the 7 from the gas 0.56 eV (77%) too low, the 5 splittings on the surface 0.29 eV (31%) too low and the 3 recombinations 0.28 eV (22%) too high. In rev-vdW-DF2, 29 differences between them of over 0.2 eV (0.87 on average) were 58% off, and 86% had the right sign. So rev-vdW-DF2 missed our pass mark (0.2 eV and 25%, with differences under 50% off and 85% right in sign). RPBE met it. Trends between faces are barely tested. No measured case had a halogen, a precursor or a large ligand, or was on Mo or a silicide.", "That check is of clean faces. Among spectators only two values were checked, water's binding among O on Ru and CO's barrier to burning among O on Rh (with 0.44 of a layer, against the measured 0.5), and the mean absolute error was 0.18 eV (20% of the mean size) in rev-vdW-DF2, 0.33 (37%) in r²SCAN+rVV10, 0.18 (21%) in optB88-vdW and 0.27 (30%) in RPBE. These are too few for a pass.", "A lower arrangement may exist. A fragment that is no step's reactant has seldom had such a start.", "Of 161 random states and tops on covered faces, a search twice as long from another seed found one lower by over 0.1 eV for 29 (18%), by 1.12 eV at most, and only a higher one for 25. It found one for 1 of the 2 that had none.", "In 14 random cases with no spin in the narrower cells, VASP's r²SCAN+rVV10 gave the saddles' heights over their two ends within 0.008 eV of this program's on average (1.0% of their mean size), and 0.04 eV at worst."], "outcome": "On the lowest proposed path DFT found no saddle, and its products relaxed straight back to the reactants. The path may rise further, so the barrier is a lower bound for it. The top is no stationary point: DFT relaxed it with its reacting coordinates held where PET-MAD's path was highest, and with springs on any other bond within the adsorbate that was about to part.", "top_above_the_reactants_eV": {"covered": {"rev-vdW-DF2": 1.63, "r²SCAN+rVV10": 1.65, "optB88-vdW": 1.87, "RPBE": 2.81, "range": "1.18 eV, 59% of their mean size (0.24 eV without RPBE)"}}, "top_above_the_free_molecule_eV": {"covered": {"rev-vdW-DF2": 1.29, "r²SCAN+rVV10": 1.27, "optB88-vdW": 1.47, "RPBE": 2.96, "range": "1.69 eV, 97% of their mean size (0.20 eV without RPBE)", "signs": "agree"}}, "top_above_the_products_eV": {"covered": {"rev-vdW-DF2": 0.33, "r²SCAN+rVV10": 0.28, "optB88-vdW": 0.14, "RPBE": 0.52, "range": "0.38 eV, 120% of their mean size (0.19 eV without RPBE)"}}, "reaction_energy_eV": {"covered": {"rev-vdW-DF2": 1.3, "r²SCAN+rVV10": 1.37, "optB88-vdW": 1.73, "RPBE": 2.3, "range": "1.00 eV, 60% of their mean size (0.43 eV without RPBE)", "signs": "agree"}, "clean": {"rev-vdW-DF2": -0.48, "r²SCAN+rVV10": -0.48, "optB88-vdW": -0.61, "RPBE": -0.42}}, "rates": {"about": "By transition-state theory, at kT/h over the highest in free energy of the top and the two sides, with no tunnelling, diffusion or count of equivalent paths. Where two fragments meet, a constant is per site, and is to be multiplied by both coverages. The adsorbate's atoms vibrate harmonically on a rigid slab, with imaginary modes and those under 50 cm⁻¹ raised to that, which understates the entropy of what is loosely bound. They leave out the layer's own vibrations and the entropy of its arrangements.", "°C": [200, 300, 400], "forward": {"rev-vdW-DF2_zero_point_change_to_the_top_eV": 0.01, "rev-vdW-DF2_prefactor_over_the_top_at_300_°C_per_s": "3.3e+09", "log10_rate_constant_per_s": {"rev-vdW-DF2": [-7.9, -4.9, -2.8], "r²SCAN+rVV10": [-8.1, -5.1, -3.0], "optB88-vdW": [-10.4, -7.0, -4.6], "RPBE": [-20.4, -15.3, -11.7], "range": [12.5, 10.4, 8.9], "range_without_RPBE": [2.5, 2.1, 1.8]}}, "backward": {"rev-vdW-DF2_zero_point_change_to_the_top_eV": 0.08, "rev-vdW-DF2_prefactor_over_the_top_at_300_°C_per_s": "1.0e+13", "log10_rate_constant_per_s": {"rev-vdW-DF2": [8.6, 9.4, 9.9], "r²SCAN+rVV10": [9.1, 9.8, 10.3], "optB88-vdW": [10.6, 11.0, 11.3], "RPBE": [6.6, 7.7, 8.5], "range": [4.0, 3.3, 2.8], "range_without_RPBE": [2.0, 1.6, 1.4]}}, "from_the_gas": {"about": "Of an ideal gas that is trapped at every collision, and then either leaves or takes this step, on 15 sites a nm². It assumes a free way to where the path begins, which may be a ready hole in the layer, so the real chance may be orders of magnitude lower.", "collisions_per_site_and_s_at_10_Pa": [10000.0, 9300.0, 8600.0], "log10_chance_per_collision_if_the_way_in_is_free": {"rev-vdW-DF2": [-19.6, -17.1, -15.3], "r²SCAN+rVV10": [-19.4, -16.9, -15.2], "optB88-vdW": [-21.5, -18.7, -16.7], "RPBE": [-37.5, -31.8, -27.9], "range": [18.1, 14.9, 12.7], "range_without_RPBE": [2.1, 1.8, 1.5]}}}, "in_rev-vdW-DF2": {"apart": {"Si2H6*": "it lies clear of the slab", "SiH3*": "Si to 2 Si and 2 Ta; H to 1 Ta (×2)"}, "along_the_path": {"before": {"eV_against_the_top_on_the_structures_mesh": -0.19, "parting_Si1–Si5_Å": 2.8, "bonded": "Si to 1 Si and 2 Ta; H to 1 Ta; Si to 1 Si and 1 Ta"}, "top": {"eV_against_the_top_on_the_structures_mesh": 0.0, "parting_Si1–Si5_Å": 3.79, "bonded": "Si to 1 Si and 2 Ta; H to 1 Ta (×2); Si to 1 Si and 1 Ta"}}, "at_the_top": {"bonds_to_the_slab_Å": {"Si1–Ta(s)": [2.71, 2.78], "Si1–Si(s)": [2.76], "H3–Ta(s)": [1.94], "Si5–Si(s)": [2.32], "Si5–Ta(s)": [3.06], "H6–Ta(s)": [1.96]}, "own_bonds_Å": {"Si1–H2": 1.49, "Si1–H3": 1.64, "Si1–H4": 1.5, "Si5–H6": 1.63, "Si5–H7": 1.49, "Si5–H8": 1.48}, "bader_charge_e": -0.43, "bader_charges_e": {"Si1": 1.6, "H2": -0.65, "H3": -0.6, "H4": -0.64, "Si5": 1.73, "H6": -0.62, "H7": -0.63, "H8": -0.63}, "work_function_eV": {"the_layer_alone": 4.92, "with_it": 4.79}, "wavenumbers_cm-1": "115 168 190 204 257 298 351 405 475 532 580 627 651 696 886 973 1149 1304 1412 1526 2119 2151 2157 2195", "to_the_nearest_spectators_Å": ["H2–I(l) 2.67", "H8–I(l) 2.67", "Si5–I(l) 3.30"], "structure_Å": "Si1 0.00 0.00 1.19; H2 -1.18 -0.46 1.97; H3 -0.44 1.52 0.75; H4 0.93 0.45 2.27; Si5 2.00 -3.20 1.59; H6 1.47 -1.73 1.13; H7 2.95 -2.70 2.62; H8 0.80 -3.79 2.24; Ta(s) -0.18 1.46 -1.17; Ta(s) 1.14 -1.47 -0.79; Si(s) 2.20 0.82 -0.26; Si(s) 2.37 -4.12 -0.51; I(l) -3.74 -0.69 1.24; I(l) -1.83 -4.06 1.88; I(l) 5.18 -3.18 0.73"}}, "notes": ["On the clean face's lowest proposed path DFT found no saddle, as it only falls towards the products, so there is no top to compare.", "Si2H6* is bound differently on the clean face (Si to 1 Si and 2 Ta; H to 1 Ta; Si to 1 Si and 1 Ta; H to 1 Si), so the two faces' values are of unlike states.", "In RPBE the reactant lies above the free molecule at this structure, so barriers and rates from that state mean little there."], "doubts": ["The barrier to getting through the layer from the gas has no estimate here, and may be what limits this step.", "Some of these results are doubtful; see the notes after them."], "notes_on_the_results": {"doubts": ["Si2H6*, with the layer, moves an atom of the slab by about 0.89 Å, so it doesn't simply lie on the face as that was cut.", "In rev-vdW-DF2 1 of 6 starts of Si2H6* didn't stay as they were. The lowest of those became SiH3SiH2* + H*, 0.58 eV above the given state, which may be short-lived.", "On PET-MAD 13 of 40 starts of Si2H6* on the clean face broke up, so it may split as it lands. Its state is only the lowest that stayed whole.", "SiH3*, with the layer, moves an atom of the slab by about 1.07 Å, so it doesn't simply lie on the face as that was cut.", "In rev-vdW-DF2 1 of 5 starts of SiH3* didn't stay as they were. The lowest of those bonded to a spectator, or changed or pushed off one, 0.12 eV above the given state.", "The top, with the layer, moves an atom of the slab by about 1.36 Å, so it doesn't simply lie on the face as that was cut."]}, "run_times": ["a search for a fragment's layers with the learned potential PET-MAD (103 atoms): 1,424 s on 16 vCPUs (AMD EPYC).", "anneals by molecular dynamics, and relaxations with a learned potential, and not DFT (97 atoms): 120 s on one shared H100.", "relaxations with a learned potential, and not DFT (97 atoms): 1 s on one shared H100.", "rev-vdW-DF2 relaxation of a slab in our DFT code, 5 runs (97 atoms): 125 to 141 s each on 16 vCPUs (AMD EPYC).", "rev-vdW-DF2 single point on a slab in our DFT code, with a search for lower electronic states, 4 runs (97 to 105 atoms): 39 to 442 s each on 16 vCPUs (AMD EPYC).", "a search for a fragment's poses with the learned potential PET-MAD (95 atoms): 487 s on 16 vCPUs (AMD EPYC).", "a search for a step's saddles with the learned potential PET-MAD, 2 runs (95 to 105 atoms): 981 to 2,225 s each on 16 vCPUs (AMD EPYC).", "a search for a fragment's poses among spectators with the learned potential PET-MAD (105 atoms): 1,037 s on 16 vCPUs (AMD EPYC).", "rev-vdW-DF2 search for a saddle and its ends in our DFT code, with the learned potential PET-MAD choosing the steps (105 atoms): 1,625 s on 16 vCPUs (AMD EPYC).", "r²SCAN+rVV10 single point on a slab in our DFT code, with a search for lower electronic states, 2 runs (97 to 105 atoms): 224 to 289 s each on 16 vCPUs (AMD EPYC).", "optB88-vdW single point on a slab in our DFT code, with a search for lower electronic states, 2 runs (97 to 105 atoms): 102 to 115 s each on 16 vCPUs (AMD EPYC, Intel Xeon).", "RPBE single point on a slab in our DFT code, with a search for lower electronic states, 2 runs (97 to 105 atoms): 97 to 100 s each on 16 vCPUs (AMD EPYC, Intel Xeon).", "rev-vdW-DF2 force constants of an adsorbate by finite differences in our DFT code, 2 runs (105 atoms): 510 to 894 s each on 16 vCPUs (AMD EPYC)."]}